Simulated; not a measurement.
{"formula": "Ba2In3Ga5", "space_group": "P-4m2", "property": "plasma frequency and Fermi velocity", "method": {"name": "r²SCAN", "program": "The DFT code and BoltzTraP2 26.3.1", "known_error": "In our tests on 28 metals, its plasma frequencies missed the measured ones by 13% in the median and were mostly too high, most of all in the magnets Fe and FeSn, at 1.7 and 2.6 times the measured."}, "notes": ["BoltzTraP2 interpolated the bands from 9744 irreducible k-points. The sums over the Fermi surface are at 300 K, without spin–orbit coupling. The plasma frequency is Drude's, unscreened. All electrons are taken to have one mean free path λ, which isn't calculated. Correlations that make electrons heavier are left out."], "values": {"plasma_frequency_eV": 4.13, "rms_fermi_velocity_1e5_m_per_s": 7.37, "resistivity_times_mean_free_path_1e-16_ohm_m2": 23.3, "lowest_plasma_frequency_eV": 2.6, "highest_plasma_frequency_eV": 4.72, "resistivity_times_mean_free_path_along_best_axis_1e-16_ohm_m2": 18.4, "resistivity_times_mean_free_path_along_worst_axis_1e-16_ohm_m2": 49.2}, "structure": {"cell": {"a": 4.755, "c": 11.235}, "sites": [["Ba", "2g", 0, 0.5, 0.2697], ["In", "1a", 0, 0, 0], ["In", "2g", 0, 0.5, 0.8542], ["Ga", "1b", 0.5, 0.5, 0], ["Ga", "1c", 0.5, 0.5, 0.5], ["Ga", "1d", 0, 0, 0.5], ["Ga", "2g", 0, 0.5, 0.6117]], "relaxed_in": "r²SCAN", "starting_structure": "a calculated one from the Alexandria database"}, "ground_state": {"method": "r²SCAN", "program": "dft", "energy_above_hull_meV_per_atom": 31, "magnetic_order": "none"}, "notes_on_the_results": {"notes": ["The plasma frequency is 4.72 eV in the ab plane and 2.60 along c, with a root mean square of 4.13. On their own k-mesh, these sums have 0.31 states per eV and atom at the Fermi level.", "The resistivity times λ is 18.4 × 10⁻¹⁶ Ω m² in the ab plane and 49.2 along c, with a harmonic mean of 23.3."]}, "run_times": {"this_property": ["r²SCAN single point with band energies (10 atoms, 192 k-points, bands at 40 k-points): 38 s on 4 vCPUs (AMD EPYC).", "r²SCAN single point with band energies, 16 runs (10 atoms, 192 k-points): from 13 s (bands at 92 k-points) to 1.9 min (bands at 2,436 k-points) on 16 vCPUs (AMD EPYC), summing to 15 min.", "BoltzTraP2, band interpolation and Boltzmann transport, 5 runs (10 atoms, 6 bands): from 5 s (40 irreducible k-points) to 23 s (1,350 irreducible k-points) on 4 vCPUs (AMD EPYC), summing to 52 s.", "BoltzTraP2, band interpolation and Boltzmann transport, 2 runs (10 atoms, 6 bands): 95 s (3,570 irreducible k-points) and 6.9 min (9,744 irreducible k-points) on 32 vCPUs.", "Together these used 8.5 vCPU-hours."]}}